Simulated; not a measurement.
{"material": "amorphous P₂O₅ on 4H-SiC", "family": "amorphous insulators on GaN and silicon carbide", "design": {"channel": "4H-SiC", "host": "P", "guest": null, "share": 0.3, "nitrogen": 0}, "what": "one periodic stack of amorphous P₂O₅ and 4H-SiC(0001), with two interfaces", "formula": "C120H24O87P30Si120", "method": "Quenched from the melt with the learned potential PET-MAD, and partly relaxed in r²SCAN with the channel's inner planes held. The barriers use this stack's line-up, HSE06 edges for the channel, and dielectric-dependent PBE0 edges for the vibrating glass. The channel is two mirrored halves, whose backs are capped with hydrogen and face each other across a gap.", "check_against_measurements": {"summary": "Barriers for holes were compared with 18 photoemission values from three groups, mostly of simple oxides on GaN. A change of insulator within one group's values was 0.63 eV off, against 1.03 eV for predicting no change, but among the metal oxides alone it was hardly better than predicting no change. Barriers for electrons failed the same check (1.6 eV off, no better than no change), and oxynitrides, the interface's own dipole and the other properties are unchecked.", "properties": {"barrier for holes": {"bar": "missed, with an error in a change of 0.63 eV, where 0.5 was allowed and predicting no change gives 1.03", "least_change_taken_as_resolved": "0.65 eV"}}, "failed": {"barrier for electrons": "an error in a change of 1.63 eV, against a bar of 0.50 and 1.60 for predicting no change"}}, "known_limit": "Against 12 measured cases on GaN and SiC, ten of this method's conduction edges were within about 0.8 eV, as often high as low. MgO's was about 3 eV too low, and that of an oxide of Al and Ti 1.5 eV too high. So a change in the barrier for electrons between insulators was no better than predicting none.", "caveats": ["By our own rule, a cell is partly crystallised if its cations' strongest Bragg peak is over half a perfect crystal's. Glassy ones have 0.15 to 0.4 of it, and some lie between.", "The hybrid's gaps of these glasses can miss those of real films by about 2 eV either way. Silica's is 9.9 eV against a measured 8.9 (Afanas'ev and Stesmans, 2000), and MgO's barriers on GaN are 2.3 eV for holes and 0.1 for electrons, against a measured 1.2 and 2.8 (Supardan and colleagues, 2019)."], "quench_ps": 13.8, "partly_crystallised": false, "strongest_bragg_peak_of_the_cations": 0.348, "barriers_ev": {"electrons": null, "holes": null}, "r2scan_gap_at_one_k_point_ev": 0.097, "largest_force_left_ev_angstrom": 0.129, "structure_from_learned_potential": {"lattice_angstrom": [[9.228, 5.328, 0.0], [-9.228, 5.328, 0.0], [0.0, 0.0, 51.817]], "sites_fractional": [["Si", 0.0015, 0.5032, 0.5283], ["Si", 0.1645, 0.8302, 0.5283], ["Si", 0.0005, 0.0032, 0.5286], ["Si", 0.1656, 0.3322, 0.5282], ["Si", 0.3357, 0.6688, 0.5287], ["Si", 0.3329, 0.1665, 0.5266], ["Si", 0.5031, 0.4987, 0.5291], ["Si", 0.6619, 0.8301, 0.5294], ["Si", 0.4998, 0.0038, 0.5274], ["Si", 0.6646, 0.3316, 0.5277], ["Si", 0.84, 0.6685, 0.5284], ["Si", 0.8393, 0.1669, 0.5288], ["C", 0.169, 0.6668, 0.5163], ["C", 0.331, 0.9981, 0.5163], ["C", 0.1674, 0.1673, 0.5162], ["C", 0.3354, 0.5002, 0.5179], ["C", 0.5001, 0.8363, 0.5169], ["C", 0.5, 0.3332, 0.5158], ["C", 0.6693, 0.6667, 0.5179], ["C", 0.8305, 0.9966, 0.5171], ["C", 0.6707, 0.1675, 0.5171], ["C", 0.8318, 0.498, 0.5167], ["C", 0.0019, 0.8371, 0.5166], ["C", 0.0011, 0.3359, 0.5167], ["Si", 0.1673, 0.6666, 0.48], ["Si", 0.3323, 0.9989, 0.4797], ["Si", 0.1667, 0.1666, 0.4798], ["Si", 0.3334, 0.4998, 0.4805], ["Si", 0.5, 0.8342, 0.4801], ["Si", 0.5001, 0.3339, 0.4796], ["Si", 0.6674, 0.6668, 0.4805], ["Si", 0.8323, 0.9988, 0.4803], ["Si", 0.668, 0.1669, 0.4801], ["Si", 0.8327, 0.4993, 0.48], ["Si", 0.0003, 0.8344, 0.4801], ["Si", 0.0001, 0.3341, 0.4801], ["C", 0.1667, 0.5, 0.4682], ["C", 0.3333, 0.8333, 0.4682], ["C", 0.1667, 1.0, 0.4682], ["C", 0.3333, 0.3333, 0.4682], ["C", 0.5, 0.6667, 0.4682], ["C", 0.5, 0.1667, 0.4682], ["C", 0.6667, 0.5, 0.4682], ["C", 0.8333, 0.8333, 0.4682], ["C", 0.6667, 1.0, 0.4682], ["C", 0.8333, 0.3333, 0.4682], ["C", 0.0, 0.6667, 0.4682], ["C", 0.0, 0.1667, 0.4682], ["Si", 0.1667, 0.5, 0.4317], ["Si", 0.3333, 0.8333, 0.4317], ["Si", 0.1667, 1.0, 0.4317], ["Si", 0.3333, 0.3333, 0.4317], ["Si", 0.5, 0.6667, 0.4317], ["Si", 0.5, 0.1667, 0.4317], ["Si", 0.6667, 0.5, 0.4317], ["Si", 0.8333, 0.8333, 0.4317], ["Si", 0.6667, 1.0, 0.4317], ["Si", 0.8333, 0.3333, 0.4317], ["Si", 0.0, 0.6667, 0.4317], ["Si", 0.0, 0.1667, 0.4317], ["C", 0.1667, 0.6667, 0.4195], ["C", 0.3333, 0.0, 0.4195], ["C", 0.1667, 0.1667, 0.4195], ["C", 0.3333, 0.5, 0.4195], ["C", 0.5, 0.8333, 0.4195], ["C", 0.5, 0.3333, 0.4195], ["C", 0.6667, 0.6667, 0.4195], ["C", 0.8333, 0.0, 0.4195], ["C", 0.6667, 0.1667, 0.4195], ["C", 0.8333, 0.5, 0.4195], ["C", 0.0, 0.8333, 0.4195], ["C", 0.0, 0.3333, 0.4195], ["Si", 0.1667, 0.6667, 0.3831], ["Si", 0.3333, 0.0, 0.3831], ["Si", 0.1667, 0.1667, 0.3831], ["Si", 0.3333, 0.5, 0.3831], ["Si", 0.5, 0.8333, 0.3831], ["Si", 0.5, 0.3333, 0.3831], ["Si", 0.6667, 0.6667, 0.3831], ["Si", 0.8333, 0.0, 0.3831], ["Si", 0.6667, 0.1667, 0.3831], ["Si", 0.8333, 0.5, 0.3831], ["Si", 0.0, 0.8333, 0.3831], ["Si", 0.0, 0.3333, 0.3831], ["C", 1.0, 0.5, 0.371], ["C", 0.1667, 0.8333, 0.371], ["C", 0.0, 0.0, 0.371], ["C", 0.1667, 0.3333, 0.371], ["C", 0.3333, 0.6667, 0.371], ["C", 0.3333, 0.1667, 0.371], ["C", 0.5, 0.5, 0.371], ["C", 0.6667, 0.8333, 0.371], ["C", 0.5, 1.0, 0.371], ["C", 0.6667, 0.3333, 0.371], ["C", 0.8333, 0.6667, 0.371], ["C", 0.8333, 0.1667, 0.371], ["Si", 1.0, 0.5, 0.3345], ["Si", 0.1667, 0.8333, 0.3345], ["Si", 0.0, 0.0, 0.3345], ["Si", 0.1667, 0.3333, 0.3345], ["Si", 0.3333, 0.6667, 0.3345], ["Si", 0.3333, 0.1667, 0.3345], ["Si", 0.5, 0.5, 0.3345], ["Si", 0.6667, 0.8333, 0.3345], ["Si", 0.5, 1.0, 0.3345], ["Si", 0.6667, 0.3333, 0.3345], ["Si", 0.8333, 0.6667, 0.3345], ["Si", 0.8333, 0.1667, 0.3345], ["C", 0.1667, 0.6667, 0.3223], ["C", 0.3333, 0.0, 0.3223], ["C", 0.1667, 0.1667, 0.3223], ["C", 0.3333, 0.5, 0.3223], ["C", 0.5, 0.8333, 0.3223], ["C", 0.5, 0.3333, 0.3223], ["C", 0.6667, 0.6667, 0.3223], ["C", 0.8333, 0.0, 0.3223], ["C", 0.6667, 0.1667, 0.3223], ["C", 0.8333, 0.5, 0.3223], ["C", 0.0, 0.8333, 0.3223], ["C", 0.0, 0.3333, 0.3223], ["H", 0.1667, 0.6667, 0.3017], ["H", 0.3333, 0.0, 0.3017], ["H", 0.1667, 0.1667, 0.3017], ["H", 0.3333, 0.5, 0.3017], ["H", 0.5, 0.8333, 0.3017], ["H", 0.5, 0.3333, 0.3017], ["H", 0.6667, 0.6667, 0.3017], ["H", 0.8333, 0.0, 0.3017], ["H", 0.6667, 0.1667, 0.3017], ["H", 0.8333, 0.5, 0.3017], ["H", 0.0, 0.8333, 0.3017], ["H", 0.0, 0.3333, 0.3017], ["Si", 0.0061, 0.5054, 1.0], ["Si", 0.1677, 0.8312, 0.0002], ["Si", 0.0051, 0.0049, 0.0001], ["Si", 0.1678, 0.3294, 0.9999], ["Si", 0.3331, 0.669, 0.0021], ["Si", 0.3297, 0.1685, 0.0], ["Si", 0.5075, 0.5033, 0.9991], ["Si", 0.663, 0.8329, 0.9999], ["Si", 0.5056, 0.0058, 0.0], ["Si", 0.6667, 0.3298, 0.0012], ["Si", 0.8298, 0.6682, 0.9992], ["Si", 0.8321, 0.1695, 0.0003], ["C", 0.1669, 0.6678, 0.0138], ["C", 0.3346, 0.0015, 0.0106], ["C", 0.1672, 0.1673, 0.0138], ["C", 0.3364, 0.5002, 0.0106], ["C", 0.5, 0.8369, 0.0123], ["C", 0.5006, 0.3336, 0.0115], ["C", 0.6673, 0.6694, 0.0125], ["C", 0.8338, 0.0012, 0.0106], ["C", 0.668, 0.167, 0.0138], ["C", 0.8348, 0.5015, 0.0106], ["C", 0.0003, 0.8336, 0.0107], ["C", 0.0021, 0.3355, 0.011], ["Si", 0.1663, 0.6668, 0.0495], ["Si", 0.3336, 0.0003, 0.0483], ["Si", 0.1667, 0.1668, 0.0493], ["Si", 0.3341, 0.4996, 0.0483], ["Si", 0.5002, 0.8344, 0.0489], ["Si", 0.4998, 0.3334, 0.0485], ["Si", 0.6667, 0.6671, 0.0488], ["Si", 0.8334, 0.0002, 0.0482], ["Si", 0.6667, 0.1664, 0.0495], ["Si", 0.8338, 0.5005, 0.0483], ["Si", 0.9999, 0.8332, 0.0483], ["Si", 0.0004, 0.3337, 0.0484], ["C", 0.1667, 0.5, 0.0606], ["C", 0.3333, 0.8333, 0.0606], ["C", 0.1667, 1.0, 0.0606], ["C", 0.3333, 0.3333, 0.0606], ["C", 0.5, 0.6667, 0.0606], ["C", 0.5, 0.1667, 0.0606], ["C", 0.6667, 0.5, 0.0606], ["C", 0.8333, 0.8333, 0.0606], ["C", 0.6667, 1.0, 0.0606], ["C", 0.8333, 0.3333, 0.0606], ["C", 0.0, 0.6667, 0.0606], ["C", 0.0, 0.1667, 0.0606], ["Si", 0.1667, 0.5, 0.0972], ["Si", 0.3333, 0.8333, 0.0972], ["Si", 0.1667, 1.0, 0.0972], ["Si", 0.3333, 0.3333, 0.0972], ["Si", 0.5, 0.6667, 0.0972], ["Si", 0.5, 0.1667, 0.0972], ["Si", 0.6667, 0.5, 0.0972], ["Si", 0.8333, 0.8333, 0.0972], ["Si", 0.6667, 1.0, 0.0972], ["Si", 0.8333, 0.3333, 0.0972], ["Si", 0.0, 0.6667, 0.0972], ["Si", 0.0, 0.1667, 0.0972], ["C", 0.1667, 0.6667, 0.1094], ["C", 0.3333, 0.0, 0.1094], ["C", 0.1667, 0.1667, 0.1094], ["C", 0.3333, 0.5, 0.1094], ["C", 0.5, 0.8333, 0.1094], ["C", 0.5, 0.3333, 0.1094], ["C", 0.6667, 0.6667, 0.1094], ["C", 0.8333, 0.0, 0.1094], ["C", 0.6667, 0.1667, 0.1094], ["C", 0.8333, 0.5, 0.1094], ["C", 0.0, 0.8333, 0.1094], ["C", 0.0, 0.3333, 0.1094], ["Si", 0.1667, 0.6667, 0.1458], ["Si", 0.3333, 0.0, 0.1458], ["Si", 0.1667, 0.1667, 0.1458], ["Si", 0.3333, 0.5, 0.1458], ["Si", 0.5, 0.8333, 0.1458], ["Si", 0.5, 0.3333, 0.1458], ["Si", 0.6667, 0.6667, 0.1458], ["Si", 0.8333, 0.0, 0.1458], ["Si", 0.6667, 0.1667, 0.1458], ["Si", 0.8333, 0.5, 0.1458], ["Si", 0.0, 0.8333, 0.1458], ["Si", 0.0, 0.3333, 0.1458], ["C", 1.0, 0.5, 0.1578], ["C", 0.1667, 0.8333, 0.1578], ["C", 0.0, 0.0, 0.1578], ["C", 0.1667, 0.3333, 0.1578], ["C", 0.3333, 0.6667, 0.1578], ["C", 0.3333, 0.1667, 0.1578], ["C", 0.5, 0.5, 0.1578], ["C", 0.6667, 0.8333, 0.1578], ["C", 0.5, 1.0, 0.1578], ["C", 0.6667, 0.3333, 0.1578], ["C", 0.8333, 0.6667, 0.1578], ["C", 0.8333, 0.1667, 0.1578], ["Si", 1.0, 0.5, 0.1944], ["Si", 0.1667, 0.8333, 0.1944], ["Si", 0.0, 0.0, 0.1944], ["Si", 0.1667, 0.3333, 0.1944], ["Si", 0.3333, 0.6667, 0.1944], ["Si", 0.3333, 0.1667, 0.1944], ["Si", 0.5, 0.5, 0.1944], ["Si", 0.6667, 0.8333, 0.1944], ["Si", 0.5, 1.0, 0.1944], ["Si", 0.6667, 0.3333, 0.1944], ["Si", 0.8333, 0.6667, 0.1944], ["Si", 0.8333, 0.1667, 0.1944], ["C", 0.1667, 0.6667, 0.2065], ["C", 0.3333, 0.0, 0.2065], ["C", 0.1667, 0.1667, 0.2065], ["C", 0.3333, 0.5, 0.2065], ["C", 0.5, 0.8333, 0.2065], ["C", 0.5, 0.3333, 0.2065], ["C", 0.6667, 0.6667, 0.2065], ["C", 0.8333, 0.0, 0.2065], ["C", 0.6667, 0.1667, 0.2065], ["C", 0.8333, 0.5, 0.2065], ["C", 0.0, 0.8333, 0.2065], ["C", 0.0, 0.3333, 0.2065], ["H", 0.1667, 0.6667, 0.2272], ["H", 0.3333, 0.0, 0.2272], ["H", 0.1667, 0.1667, 0.2272], ["H", 0.3333, 0.5, 0.2272], ["H", 0.5, 0.8333, 0.2272], ["H", 0.5, 0.3333, 0.2272], ["H", 0.6667, 0.6667, 0.2272], ["H", 0.8333, 0.0, 0.2272], ["H", 0.6667, 0.1667, 0.2272], ["H", 0.8333, 0.5, 0.2272], ["H", 0.0, 0.8333, 0.2272], ["H", 0.0, 0.3333, 0.2272], ["P", 0.673, 0.1753, 0.9561], ["P", 0.0013, 0.8569, 0.6695], ["O", 0.6302, 0.8152, 0.9693], ["P", 0.0071, 0.668, 0.5735], ["O", 0.4559, 0.3838, 0.6044], ["O", 0.0376, 0.7125, 0.786], ["O", 0.0057, 0.665, 0.6011], ["O", 0.7646, 0.9701, 0.9309], ["O", 0.7052, 0.6028, 0.5968], ["O", 0.3285, 0.5185, 0.9297], ["O", 0.4947, 0.8711, 0.5949], ["O", 0.9357, 0.6137, 0.8756], ["O", 0.7961, 0.2883, 0.5997], ["O", 0.4743, 0.1588, 0.5992], ["O", 0.8736, 0.3965, 0.8466], ["O", 0.862, 0.8254, 0.6804], ["P", 0.8254, 0.3335, 0.819], ["O", 0.8698, 0.167, 0.5601], ["O", 0.3067, 0.7258, 0.6762], ["O", 0.8, 0.5874, 0.8086], ["P", 0.9267, 0.1723, 0.7415], ["O", 0.343, 0.6713, 0.8878], ["O", 0.4777, 0.1882, 0.9016], ["O", 0.4928, 0.7921, 0.928], ["O", 0.6644, 0.3029, 0.9696], ["O", 0.5894, 0.0207, 0.704], ["O", 0.1704, 0.8047, 0.9681], ["O", 0.0549, 0.2651, 0.8374], ["O", 0.691, 0.4783, 0.8515], ["O", 0.8162, 0.8484, 0.7799], ["P", 0.8192, 0.4742, 0.8677], ["O", 0.3355, 0.9251, 0.7172], ["P", 0.9366, 0.1314, 0.8267], ["O", 0.3546, 0.1672, 0.559], ["O", 0.3641, 0.1996, 0.6409], ["P", 0.9678, 0.5963, 0.6915], ["O", 0.5192, 0.4466, 0.8138], ["O", 0.0935, 0.6898, 0.7127], ["O", 0.0323, 0.0283, 0.9689], ["O", 0.8335, 0.055, 0.7151], ["O", 0.4108, 0.9937, 0.6698], ["P", 0.4553, 0.0491, 0.6977], ["O", 0.9834, 0.1152, 0.7973], ["O", 0.6647, 0.125, 0.6388], ["O", 0.8084, 0.6672, 0.9677], ["O", 0.1624, 0.2996, 0.9687], ["O", 0.6885, 0.4756, 0.9322], ["O", 0.5376, 0.0345, 0.9679], ["P", 0.7482, 0.0806, 0.6951], ["O", 0.0418, 0.3022, 0.7292], ["O", 0.1636, 0.1617, 0.9272], ["O", 0.3042, 0.1695, 0.9687], ["O", 0.8751, 0.6711, 0.5592], ["O", 0.6385, 0.3409, 0.63], ["O", 0.3142, 0.6769, 0.9708], ["P", 0.1659, 0.1659, 0.9548], ["O", 0.1427, 0.3063, 0.5595], ["O", 0.0056, 0.5313, 0.5596], ["P", 0.0077, 0.1706, 0.5737], ["O", 0.0913, 0.9718, 0.7842], ["P", 0.6449, 0.8313, 0.9385], ["O", 0.6286, 0.3045, 0.56], ["O", 0.4945, 0.0347, 0.5593], ["O", 0.296, 0.9126, 0.7812], ["O", 0.3549, 0.6797, 0.5603], ["O", 0.8111, 0.2448, 0.6884], ["O", 0.8669, 0.3783, 0.6468], ["O", 0.8211, 0.5212, 0.701], ["O", 0.8186, 0.5204, 0.7605], ["O", 0.9289, 0.4535, 0.7993], ["O", 0.7518, 0.0064, 0.6698], ["O", 0.1441, 0.8054, 0.5599], ["O", 0.0842, 0.9482, 0.648], ["P", 0.1813, 0.6727, 0.9571], ["O", 0.99, 0.0682, 0.7516], ["P", 0.1676, 0.8556, 0.7169], ["O", 0.8116, 0.1601, 0.7586], ["O", 0.5372, 0.5115, 0.9678], ["P", 0.7509, 0.2811, 0.6263], ["P", 0.6768, 0.9784, 0.6417], ["O", 0.2077, 0.6815, 0.9289], ["P", 0.1485, 0.8709, 0.7751], ["O", 0.8134, 0.1898, 0.8154], ["P", 0.4752, 0.2708, 0.6219], ["P", 0.3525, 0.645, 0.9148], ["P", 0.3574, 0.8321, 0.6553], ["P", 0.6543, 0.46, 0.8216], ["O", 0.6456, 0.0966, 0.8803], ["O", 0.6624, 0.6947, 0.9319], ["O", 0.8099, 0.1791, 0.9686], ["P", 0.6728, 0.5766, 0.9484], ["O", 0.0292, 0.4929, 0.6827], ["O", 0.0197, 0.1798, 0.6012], ["O", 0.7416, 0.3608, 0.889], ["O", 0.4868, 0.1946, 0.7032], ["O", 0.6284, 0.8051, 0.5609], ["O", 0.1166, 0.8674, 0.7444], ["P", 0.9483, 0.3424, 0.6695], ["P", 0.8875, 0.567, 0.7853], ["O", 0.006, 0.0327, 0.5601], ["O", 0.8449, 0.9891, 0.838], ["P", 0.9481, 0.9877, 0.7786], ["O", 0.6869, 0.1904, 0.9279], ["O", 0.7584, 0.9545, 0.622], ["P", 0.5544, 0.5332, 0.5898], ["O", 0.5082, 0.487, 0.5606], ["O", 0.5217, 0.8607, 0.6477], ["O", 0.0413, 0.535, 0.9679], ["O", 0.6737, 0.3208, 0.8147], ["O", 0.1237, 0.9292, 0.6971], ["P", 0.6123, 0.1923, 0.8951], ["O", 0.475, 0.6226, 0.5954], ["P", 0.4905, 0.1673, 0.5701], ["O", 0.2851, 0.8313, 0.6313], ["O", 0.0288, 0.2739, 0.6614], ["O", 0.0103, 0.7054, 0.6686], ["P", 0.4905, 0.7574, 0.5794]]}, "structure_after_r2scan": {"lattice_angstrom": [[9.228, 5.328, 0.0], [-9.228, 5.328, 0.0], [0.0, 0.0, 51.817]], "sites_fractional": [["Si", 0.0006, 0.5022, 0.5286], ["Si", 0.1642, 0.8296, 0.5283], ["Si", 0.9988, 0.0017, 0.5287], ["Si", 0.1636, 0.3303, 0.5289], ["Si", 0.3353, 0.667, 0.5292], ["Si", 0.3318, 0.1653, 0.5266], ["Si", 0.5015, 0.4969, 0.5294], ["Si", 0.6611, 0.8295, 0.5298], ["Si", 0.4983, 0.0021, 0.5277], ["Si", 0.6625, 0.3298, 0.5282], ["Si", 0.8389, 0.6676, 0.5289], ["Si", 0.8368, 0.1657, 0.5288], ["C", 0.1688, 0.6657, 0.5164], ["C", 0.3303, 0.9971, 0.5161], ["C", 0.1663, 0.1663, 0.5163], ["C", 0.3337, 0.4982, 0.518], ["C", 0.4991, 0.8349, 0.517], ["C", 0.4992, 0.3325, 0.5158], ["C", 0.6683, 0.6659, 0.5181], ["C", 0.8292, 0.9957, 0.517], ["C", 0.669, 0.1663, 0.5171], ["C", 0.8303, 0.4968, 0.517], ["C", 0.0008, 0.836, 0.5166], ["C", 0.0, 0.335, 0.5168], ["Si", 0.1674, 0.6663, 0.4802], ["Si", 0.332, 0.9986, 0.4798], ["Si", 0.1666, 0.1665, 0.48], ["Si", 0.3329, 0.4992, 0.4807], ["Si", 0.4998, 0.834, 0.4803], ["Si", 0.5, 0.3338, 0.4798], ["Si", 0.6674, 0.6667, 0.4808], ["Si", 0.8319, 0.9984, 0.4805], ["Si", 0.6678, 0.1667, 0.4802], ["Si", 0.8322, 0.4988, 0.4803], ["Si", 0.0001, 0.8343, 0.4802], ["Si", 0.0, 0.3341, 0.4803], ["C", 0.1667, 0.5, 0.4682], ["C", 0.3333, 0.8333, 0.4682], ["C", 0.1667, 1.0, 0.4682], ["C", 0.3333, 0.3333, 0.4682], ["C", 0.5, 0.6667, 0.4682], ["C", 0.5, 0.1667, 0.4682], ["C", 0.6667, 0.5, 0.4682], ["C", 0.8333, 0.8333, 0.4682], ["C", 0.6667, 1.0, 0.4682], ["C", 0.8333, 0.3333, 0.4682], ["C", 0.0, 0.6667, 0.4682], ["C", 0.0, 0.1667, 0.4682], ["Si", 0.1667, 0.5, 0.4317], ["Si", 0.3333, 0.8333, 0.4317], ["Si", 0.1667, 1.0, 0.4317], ["Si", 0.3333, 0.3333, 0.4317], ["Si", 0.5, 0.6667, 0.4317], ["Si", 0.5, 0.1667, 0.4317], ["Si", 0.6667, 0.5, 0.4317], ["Si", 0.8333, 0.8333, 0.4317], ["Si", 0.6667, 1.0, 0.4317], ["Si", 0.8333, 0.3333, 0.4317], ["Si", 0.0, 0.6667, 0.4317], ["Si", 0.0, 0.1667, 0.4317], ["C", 0.1667, 0.6667, 0.4195], ["C", 0.3333, 0.0, 0.4195], ["C", 0.1667, 0.1667, 0.4195], ["C", 0.3333, 0.5, 0.4195], ["C", 0.5, 0.8333, 0.4195], ["C", 0.5, 0.3333, 0.4195], ["C", 0.6667, 0.6667, 0.4195], ["C", 0.8333, 0.0, 0.4195], ["C", 0.6667, 0.1667, 0.4195], ["C", 0.8333, 0.5, 0.4195], ["C", 0.0, 0.8333, 0.4195], ["C", 0.0, 0.3333, 0.4195], ["Si", 0.1667, 0.6667, 0.3831], ["Si", 0.3333, 0.0, 0.3831], ["Si", 0.1667, 0.1667, 0.3831], ["Si", 0.3333, 0.5, 0.3831], ["Si", 0.5, 0.8333, 0.3831], ["Si", 0.5, 0.3333, 0.3831], ["Si", 0.6667, 0.6667, 0.3831], ["Si", 0.8333, 0.0, 0.3831], ["Si", 0.6667, 0.1667, 0.3831], ["Si", 0.8333, 0.5, 0.3831], ["Si", 0.0, 0.8333, 0.3831], ["Si", 0.0, 0.3333, 0.3831], ["C", 1.0, 0.5, 0.371], ["C", 0.1667, 0.8333, 0.371], ["C", 0.0, 0.0, 0.371], ["C", 0.1667, 0.3333, 0.371], ["C", 0.3333, 0.6667, 0.371], ["C", 0.3333, 0.1667, 0.371], ["C", 0.5, 0.5, 0.371], ["C", 0.6667, 0.8333, 0.371], ["C", 0.5, 1.0, 0.371], ["C", 0.6667, 0.3333, 0.371], ["C", 0.8333, 0.6667, 0.371], ["C", 0.8333, 0.1667, 0.371], ["Si", 1.0, 0.5, 0.3345], ["Si", 0.1667, 0.8333, 0.3345], ["Si", 0.0, 0.0, 0.3345], ["Si", 0.1667, 0.3333, 0.3345], ["Si", 0.3333, 0.6667, 0.3345], ["Si", 0.3333, 0.1667, 0.3345], ["Si", 0.5, 0.5, 0.3345], ["Si", 0.6667, 0.8333, 0.3345], ["Si", 0.5, 1.0, 0.3345], ["Si", 0.6667, 0.3333, 0.3345], ["Si", 0.8333, 0.6667, 0.3345], ["Si", 0.8333, 0.1667, 0.3345], ["C", 0.1667, 0.6667, 0.3223], ["C", 0.3333, 0.0, 0.3223], ["C", 0.1667, 0.1667, 0.3223], ["C", 0.3333, 0.5, 0.3223], ["C", 0.5, 0.8333, 0.3223], ["C", 0.5, 0.3333, 0.3223], ["C", 0.6667, 0.6667, 0.3223], ["C", 0.8333, 0.0, 0.3223], ["C", 0.6667, 0.1667, 0.3223], ["C", 0.8333, 0.5, 0.3223], ["C", 0.0, 0.8333, 0.3223], ["C", 0.0, 0.3333, 0.3223], ["H", 0.1667, 0.6667, 0.3017], ["H", 0.3333, 0.0, 0.3017], ["H", 0.1667, 0.1667, 0.3017], ["H", 0.3333, 0.5, 0.3017], ["H", 0.5, 0.8333, 0.3017], ["H", 0.5, 0.3333, 0.3017], ["H", 0.6667, 0.6667, 0.3017], ["H", 0.8333, 0.0, 0.3017], ["H", 0.6667, 0.1667, 0.3017], ["H", 0.8333, 0.5, 0.3017], ["H", 0.0, 0.8333, 0.3017], ["H", 0.0, 0.3333, 0.3017], ["Si", 0.0053, 0.5048, 0.9999], ["Si", 0.1673, 0.8307, 0.0001], ["Si", 0.0043, 0.0044, 0.9999], ["Si", 0.167, 0.3292, 0.9999], ["Si", 0.3327, 0.6684, 0.0018], ["Si", 0.3293, 0.168, 0.9998], ["Si", 0.5068, 0.5031, 0.9992], ["Si", 0.6626, 0.8322, 0.9998], ["Si", 0.5048, 0.0046, 0.0002], ["Si", 0.6657, 0.3285, 0.001], ["Si", 0.8291, 0.6676, 0.9993], ["Si", 0.8311, 0.1687, 0.0003], ["C", 0.1665, 0.6673, 0.0139], ["C", 0.3339, 0.0011, 0.0107], ["C", 0.1667, 0.1669, 0.0138], ["C", 0.3357, 0.5, 0.0107], ["C", 0.4995, 0.8357, 0.0124], ["C", 0.4999, 0.3332, 0.0115], ["C", 0.6669, 0.6691, 0.0127], ["C", 0.8333, 0.0006, 0.0107], ["C", 0.6674, 0.1665, 0.0141], ["C", 0.8341, 0.5009, 0.0107], ["C", 1.0, 0.8332, 0.0107], ["C", 0.0014, 0.3351, 0.011], ["Si", 0.1662, 0.6667, 0.0493], ["Si", 0.3334, 0.0001, 0.0481], ["Si", 0.1666, 0.1667, 0.0491], ["Si", 0.334, 0.4995, 0.0481], ["Si", 0.5, 0.8341, 0.0487], ["Si", 0.4996, 0.3331, 0.0483], ["Si", 0.6666, 0.667, 0.0486], ["Si", 0.8332, 1.0, 0.048], ["Si", 0.6666, 0.1662, 0.0494], ["Si", 0.8337, 0.5002, 0.0481], ["Si", 0.9998, 0.8331, 0.048], ["Si", 0.0002, 0.3336, 0.0482], ["C", 0.1667, 0.5, 0.0606], ["C", 0.3333, 0.8333, 0.0606], ["C", 0.1667, 1.0, 0.0606], ["C", 0.3333, 0.3333, 0.0606], ["C", 0.5, 0.6667, 0.0606], ["C", 0.5, 0.1667, 0.0606], ["C", 0.6667, 0.5, 0.0606], ["C", 0.8333, 0.8333, 0.0606], ["C", 0.6667, 1.0, 0.0606], ["C", 0.8333, 0.3333, 0.0606], ["C", 0.0, 0.6667, 0.0606], ["C", 0.0, 0.1667, 0.0606], ["Si", 0.1667, 0.5, 0.0972], ["Si", 0.3333, 0.8333, 0.0972], ["Si", 0.1667, 1.0, 0.0972], ["Si", 0.3333, 0.3333, 0.0972], ["Si", 0.5, 0.6667, 0.0972], ["Si", 0.5, 0.1667, 0.0972], ["Si", 0.6667, 0.5, 0.0972], ["Si", 0.8333, 0.8333, 0.0972], ["Si", 0.6667, 1.0, 0.0972], ["Si", 0.8333, 0.3333, 0.0972], ["Si", 0.0, 0.6667, 0.0972], ["Si", 0.0, 0.1667, 0.0972], ["C", 0.1667, 0.6667, 0.1094], ["C", 0.3333, 0.0, 0.1094], ["C", 0.1667, 0.1667, 0.1094], ["C", 0.3333, 0.5, 0.1094], ["C", 0.5, 0.8333, 0.1094], ["C", 0.5, 0.3333, 0.1094], ["C", 0.6667, 0.6667, 0.1094], ["C", 0.8333, 0.0, 0.1094], ["C", 0.6667, 0.1667, 0.1094], ["C", 0.8333, 0.5, 0.1094], ["C", 0.0, 0.8333, 0.1094], ["C", 0.0, 0.3333, 0.1094], ["Si", 0.1667, 0.6667, 0.1458], ["Si", 0.3333, 0.0, 0.1458], ["Si", 0.1667, 0.1667, 0.1458], ["Si", 0.3333, 0.5, 0.1458], ["Si", 0.5, 0.8333, 0.1458], ["Si", 0.5, 0.3333, 0.1458], ["Si", 0.6667, 0.6667, 0.1458], ["Si", 0.8333, 0.0, 0.1458], ["Si", 0.6667, 0.1667, 0.1458], ["Si", 0.8333, 0.5, 0.1458], ["Si", 0.0, 0.8333, 0.1458], ["Si", 0.0, 0.3333, 0.1458], ["C", 1.0, 0.5, 0.1578], ["C", 0.1667, 0.8333, 0.1578], ["C", 0.0, 0.0, 0.1578], ["C", 0.1667, 0.3333, 0.1578], ["C", 0.3333, 0.6667, 0.1578], ["C", 0.3333, 0.1667, 0.1578], ["C", 0.5, 0.5, 0.1578], ["C", 0.6667, 0.8333, 0.1578], ["C", 0.5, 1.0, 0.1578], ["C", 0.6667, 0.3333, 0.1578], ["C", 0.8333, 0.6667, 0.1578], ["C", 0.8333, 0.1667, 0.1578], ["Si", 1.0, 0.5, 0.1944], ["Si", 0.1667, 0.8333, 0.1944], ["Si", 0.0, 0.0, 0.1944], ["Si", 0.1667, 0.3333, 0.1944], ["Si", 0.3333, 0.6667, 0.1944], ["Si", 0.3333, 0.1667, 0.1944], ["Si", 0.5, 0.5, 0.1944], ["Si", 0.6667, 0.8333, 0.1944], ["Si", 0.5, 1.0, 0.1944], ["Si", 0.6667, 0.3333, 0.1944], ["Si", 0.8333, 0.6667, 0.1944], ["Si", 0.8333, 0.1667, 0.1944], ["C", 0.1667, 0.6667, 0.2065], ["C", 0.3333, 0.0, 0.2065], ["C", 0.1667, 0.1667, 0.2065], ["C", 0.3333, 0.5, 0.2065], ["C", 0.5, 0.8333, 0.2065], ["C", 0.5, 0.3333, 0.2065], ["C", 0.6667, 0.6667, 0.2065], ["C", 0.8333, 0.0, 0.2065], ["C", 0.6667, 0.1667, 0.2065], ["C", 0.8333, 0.5, 0.2065], ["C", 0.0, 0.8333, 0.2065], ["C", 0.0, 0.3333, 0.2065], ["H", 0.1667, 0.6667, 0.2272], ["H", 0.3333, 0.0, 0.2272], ["H", 0.1667, 0.1667, 0.2272], ["H", 0.3333, 0.5, 0.2272], ["H", 0.5, 0.8333, 0.2272], ["H", 0.5, 0.3333, 0.2272], ["H", 0.6667, 0.6667, 0.2272], ["H", 0.8333, 0.0, 0.2272], ["H", 0.6667, 0.1667, 0.2272], ["H", 0.8333, 0.5, 0.2272], ["H", 0.0, 0.8333, 0.2272], ["H", 0.0, 0.3333, 0.2272], ["P", 0.6701, 0.1718, 0.9559], ["P", 0.9496, 0.8443, 0.6847], ["O", 0.631, 0.8157, 0.9692], ["P", 0.0092, 0.6688, 0.5737], ["O", 0.4464, 0.3754, 0.6042], ["O", 0.0441, 0.7747, 0.7982], ["O", 0.0139, 0.6686, 0.6013], ["O", 0.7702, 0.97, 0.9311], ["O", 0.7019, 0.5836, 0.597], ["O", 0.336, 0.5216, 0.928], ["O", 0.4887, 0.8633, 0.5962], ["O", 0.8575, 0.6024, 0.8806], ["O", 0.7607, 0.2725, 0.6053], ["O", 0.4605, 0.1515, 0.599], ["O", 0.8404, 0.3979, 0.852], ["O", 0.8319, 0.8254, 0.7017], ["P", 0.8426, 0.3692, 0.8224], ["O", 0.8637, 0.1652, 0.5601], ["O", 0.2266, 0.7648, 0.6728], ["O", 0.7886, 0.6097, 0.8108], ["P", 0.9536, 0.2161, 0.7437], ["O", 0.3483, 0.681, 0.8867], ["O", 0.4342, 0.1571, 0.9106], ["O", 0.4963, 0.7945, 0.9278], ["O", 0.6609, 0.2989, 0.9699], ["O", 0.5754, 0.0195, 0.7142], ["O", 0.1698, 0.8039, 0.9682], ["O", 0.104, 0.3563, 0.8391], ["O", 0.6453, 0.4641, 0.8487], ["O", 0.8667, 0.9198, 0.7872], ["P", 0.7594, 0.4646, 0.869], ["O", 0.3144, 0.8948, 0.7229], ["P", 0.9992, 0.2111, 0.8299], ["O", 0.3515, 0.1632, 0.5585], ["O", 0.3074, 0.1858, 0.6369], ["P", 0.9286, 0.5752, 0.7016], ["O", 0.5089, 0.4341, 0.8063], ["O", 0.0668, 0.6723, 0.7205], ["O", 0.0322, 0.0285, 0.9687], ["O", 0.8253, 0.0698, 0.7238], ["O", 0.4147, 0.0301, 0.6804], ["P", 0.4393, 0.0465, 0.7098], ["O", 0.048, 0.1891, 0.8012], ["O", 0.6533, 0.1088, 0.6453], ["O", 0.8079, 0.6671, 0.9679], ["O", 0.1614, 0.2998, 0.9688], ["O", 0.6864, 0.472, 0.9331], ["O", 0.5357, 0.031, 0.9684], ["P", 0.7313, 0.0788, 0.7035], ["O", 0.0491, 0.3214, 0.7246], ["O", 0.1616, 0.1646, 0.927], ["O", 0.3031, 0.1698, 0.9686], ["O", 0.8766, 0.6721, 0.5596], ["O", 0.5887, 0.3015, 0.6359], ["O", 0.3125, 0.6755, 0.9706], ["P", 0.1653, 0.1667, 0.9546], ["O", 0.1367, 0.3021, 0.5602], ["O", 0.0054, 0.5305, 0.5599], ["P", 0.9996, 0.1656, 0.5739], ["O", 0.1423, 0.0356, 0.786], ["P", 0.6477, 0.8322, 0.9382], ["O", 0.6245, 0.2991, 0.5603], ["O", 0.4913, 0.0303, 0.5596], ["O", 0.3117, 0.9308, 0.786], ["O", 0.3569, 0.6752, 0.5607], ["O", 0.7834, 0.2368, 0.6938], ["O", 0.8261, 0.3684, 0.6523], ["O", 0.7929, 0.4824, 0.7143], ["O", 0.8796, 0.5743, 0.7662], ["O", 0.9586, 0.5153, 0.8096], ["O", 0.7256, 0.9911, 0.6792], ["O", 0.1453, 0.8055, 0.5597], ["O", 0.003, 0.9252, 0.6608], ["P", 0.18, 0.6717, 0.9566], ["O", 0.0285, 0.126, 0.7553], ["P", 0.1487, 0.8382, 0.7243], ["O", 0.8649, 0.2327, 0.7634], ["O", 0.5372, 0.513, 0.968], ["P", 0.7172, 0.2601, 0.6322], ["P", 0.6438, 0.9547, 0.6516], ["O", 0.2041, 0.6786, 0.9286], ["P", 0.1681, 0.9062, 0.7813], ["O", 0.8559, 0.2393, 0.8177], ["P", 0.4394, 0.2482, 0.6226], ["P", 0.3587, 0.6481, 0.9133], ["P", 0.3436, 0.8885, 0.6595], ["P", 0.6423, 0.4626, 0.818], ["O", 0.5836, 0.0781, 0.8794], ["O", 0.6631, 0.694, 0.932], ["O", 0.8077, 0.1774, 0.9689], ["P", 0.6725, 0.5761, 0.9485], ["O", 0.9963, 0.4891, 0.6871], ["O", 0.0018, 0.1672, 0.6015], ["O", 0.6627, 0.3412, 0.888], ["O", 0.453, 0.1737, 0.7222], ["O", 0.6295, 0.8079, 0.5614], ["O", 0.1103, 0.8606, 0.7521], ["P", 0.9169, 0.3374, 0.6745], ["P", 0.9145, 0.6184, 0.7927], ["O", 0.0005, 0.0297, 0.5601], ["O", 0.9248, 0.0746, 0.8439], ["P", 0.9999, 0.0554, 0.7831], ["O", 0.6796, 0.182, 0.928], ["O", 0.7078, 0.9028, 0.633], ["P", 0.5514, 0.5227, 0.5905], ["O", 0.5056, 0.4833, 0.5608], ["O", 0.4846, 0.8586, 0.6599], ["O", 0.0403, 0.5343, 0.9679], ["O", 0.6925, 0.3435, 0.812], ["O", 0.1042, 0.9154, 0.7053], ["P", 0.5558, 0.1733, 0.8953], ["O", 0.4811, 0.6211, 0.5958], ["P", 0.4855, 0.1622, 0.5705], ["O", 0.346, 0.9514, 0.6343], ["O", 0.9964, 0.2717, 0.6645], ["O", 0.9381, 0.6842, 0.6809], ["P", 0.4913, 0.7542, 0.5804]]}, "definitions": "The barrier for holes is the channel's valence edge less the insulator's, and that for electrons is the insulator's conduction edge less the channel's. By our own rule, the glass's valence edge passes over one filled level for every 20 anions, which in oxides usually puts it 0.2 to 0.7 eV under the highest, and with nitrogen can put it further. Its conduction edge passes over up to as many empty levels that are spread over fewer than ten atoms.", "notes_on_the_results": {"why_null": "Most of this design's stacks have no gap, so charge can cross their interfaces and pin the line-up. The mean barriers are left null, as are those of each stack with no gap."}, "run_times": ["r²SCAN and HSE06 on the channel's crystal (8 atoms): 8 s on 16 vCPUs (Intel Xeon).", "melt, quench and vibrations of the glass with PET-MAD, 6 runs (112 atoms): 2,227 to 4,585 s each on 4 vCPUs (AMD EPYC).", "r²SCAN relaxation of the glass in the DFT code, 6 runs (112 atoms): 419 to 1,302 s each on 16 vCPUs (AMD EPYC, Intel Xeon).", "levels of the glass in the DFT code, once with HSE06 and twice with dielectric-dependent PBE0, 6 runs (112 atoms): 231 to 445 s each on 16 vCPUs (AMD EPYC, Intel Xeon).", "melt and quench of the insulator on the channel with PET-MAD, 10 runs (285 atoms): 599 to 1,990 s each on 16 vCPUs (AMD EPYC, Intel Xeon).", "r²SCAN relaxation of the stack in the DFT code, 10 runs (381 atoms): 326 to 867 s each on 16 vCPUs (AMD EPYC, Intel Xeon)."]}